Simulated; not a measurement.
{"formula": "WMo2Cr3", "space_group": "Cmmm", "property": "relaxed structure and formation energy", "method": {"name": "r²SCAN", "program": "dft", "known_error": "On magnetic metals in our tests, it missed measured formation enthalpies by 0.08 eV per atom and volumes by 2% on average. Its competing phases and elements may have used any of our builds. Put on one zero, their energies agreed within 0.13 meV per atom in nine of ten, but about one magnetic run in fifty ended in another state."}, "notes": ["A learned potential took the relaxation's first steps, and DFT finished it. No distortion of lower symmetry was looked for, except any that an order of spins or orbitals brings, so the crystal may be unstable against one.", "The values with spin–orbit coupling rest on a further run, with no atom moved and the spins started along c. All the others leave it out.", "The hull is built from a list of measured and predicted phases of these elements, in the same method. Most of those were relaxed by a learned potential and then loosely by DFT, which in a few left the potential's cell as it was.", "In our tests the cohesive energies of 22 transition metals missed by 0.4 eV per atom on average, and a compound carries its elements' errors in proportion.", "The states at the Fermi level are averaged over about 0.1 eV.", "A label such as Cr1 counts that element's sites, in the structure's order.", "The formation energy is relative to bcc W, bcc Mo and antiferromagnetic bcc Cr.", "Our list of phases has no other structure of this formula, so none was compared.", "r²SCAN puts the magnetic metals Cr, Fe and Co too low in energy beside many of their compounds, so one that has been made can seem unstable, most of all where that element is among its competing phases. In our tests, the formation energies of CoSb, Co₂P, Zr₂Co, HfCo₂, FeGe, FeSi and Cr₃Si lay about 0.1 to 0.2 eV per atom above measured ones, but those of Pt's alloys with Cr or Fe (CrPt₃, FePt, FePt₃ and Fe₃Pt) lay about as far below."], "caution": "Some of these results are doubtful; see the notes after them.", "values": {"formation_energy_eV_per_atom": 0.168, "energy_above_hull_meV_per_atom": 171, "cohesive_energy_eV_per_atom": 4.78, "band_gap_eV": 0.0, "states_at_fermi_level_per_eV_per_atom": 0.46, "unenhanced_sommerfeld_coefficient_mJ_per_K2_per_mol_of_atoms": 1.08, "density_g_per_cm3": 10.79, "volume_Å3_per_atom": 13.64, "magnetic_order": "ferrimagnetic", "kind_of_order_is_decided_in_this_method": true, "net_moment_μB_per_formula_unit": 0.51, "formation_energy_with_spin_orbit_eV_per_atom": 0.17, "band_gap_with_spin_orbit_eV": 0.0, "states_at_fermi_level_with_spin_orbit_per_eV_per_atom": 0.46, "dimensions_of_bonding": 3, "is_polar": false, "nearest_neighbours_Å": {"Mo–Cr": 2.6, "W–Cr": 2.61}, "neighbours": {"W": "8 Cr at 2.61 Å, 2 W at 3.01 Å and 4 Mo at 3.01 Å", "Mo": "8 Cr (2 at 2.60 and 6 at 2.61 Å), 4 Mo at 3.01 Å and 2 W at 3.01 Å", "Cr1": "4 Mo at 2.60 Å, 4 W at 2.61 Å and 6 Cr at 3.01 Å", "Cr2": "6 Mo at 2.61 Å, 2 W at 2.61 Å and 6 Cr at 3.01 Å"}, "lowest_mixture_of_other_formulas": [{"formula": "Cr", "share_of_atoms": 0.5}, {"formula": "WMo", "space_group": "Pm-3m", "share_of_atoms": 0.333, "formation_energy_eV_per_atom": -0.008, "structure_is_from": "OQMD"}, {"formula": "Mo", "share_of_atoms": 0.167}], "energy_above_that_mixture_meV_per_atom": 171}, "structure": {"cell": {"a": 4.258, "b": 12.772, "c": 3.009}, "sites": [["W", "2a", 0, 0, 0], ["Mo", "4i", 0, 0.3335, 0], ["Cr", "2c", 0.5, 0, 0.5], ["Cr", "4j", 0, 0.1669, 0.5]], "relaxed_in": "r²SCAN", "before_relaxation": {"source": "a calculated one from the Alexandria database", "space_group": "Cmmm", "cell": {"a": 4.273, "b": 12.834, "c": 3.025}, "sites": [["W", "2a", 0, 0, 0], ["Mo", "4i", 0, 0.3334, 0], ["Cr", "2c", 0.5, 0, 0.5], ["Cr", "4j", 0, 0.1669, 0.5]]}}, "notes_on_the_results": {"notes": ["DFT often gives a metal weak moments that the real one lacks, so this one's may not be real."]}, "run_times": {"relaxation_and_ground_state": ["The learned potential PET-OMat, first guess at the structure, which DFT may not use (6 atoms): 8 s on 4 vCPUs (AMD EPYC).", "r²SCAN single point, 3 runs (6 atoms, spin-polarised): from 17 s (120 k-points) to 41 s (384 k-points, light settings) on 4 vCPUs (AMD EPYC), summing to 88 s.", "r²SCAN relaxation, 4 runs (6 atoms, spin-polarised): from 12 s (432 k-points, 5 steps) to 16 s (384 k-points, 8 steps) on 16 vCPUs (AMD EPYC), summing to 59 s.", "r²SCAN relaxation (6 atoms, 432 k-points, 5 steps): 15 s on 4 vCPUs (AMD EPYC).", "r²SCAN single point, 45 runs: from 9 s (6 atoms, 384 k-points, light settings) to 38 s (6 atoms, 1,080 k-points, spin-polarised) on 4 vCPUs (AMD EPYC), summing to 16 min.", "r²SCAN single point, 4 runs (12 atoms, 192 k-points, spin-polarised, light settings): 11 to 14 s each on 16 vCPUs (AMD EPYC), summing to 47 s.", "r²SCAN single point with band energies (6 atoms, 1,080 k-points, bands at 415 k-points, spin-polarised): 14 s on 16 vCPUs (AMD EPYC).", "r²SCAN single point with density of states (6 atoms, 256 k-points, 2,048-point k-mesh for the density of states, spin-polarised): 12 s on 16 vCPUs (AMD EPYC).", "r²SCAN+SOC single point with density of states (6 atoms, 256 k-points, 2,048-point k-mesh for the density of states): 31 s on 16 vCPUs (AMD EPYC).", "Together these used 1.9 vCPU-hours."]}}